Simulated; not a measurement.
{"material": "Pa-3 PdSb₂(110) on P6₃/mmc NiSb(10-10)", "family": "joints between two conductors", "design": {"substrate": "NiSb", "film": "PdSb2", "fit": 1}, "method": "One abrupt interface between two stoichiometric slabs in vacuum, at 0 K, with the film strained to the substrate. Indices are on the axes of each space group's standard setting. Each crystal was relaxed beforehand in r²SCAN+rVV10 in VASP. The learned potential PET-MAD ranked its faces and endings, and with D3 chose the arrangement, and but for magnetic metals and some other magnets set the film's thinning and inner displacements and each slab's far face, which DFT holds as they are. r²SCAN+rVV10 in our DFT code (PAW, 480 eV, dipole correction) relaxed up to 6 Å on each side of the interface, and the same atoms of each slab alone, for up to three pairs of endings. The values are those of the pair with the highest work of separation less the cost of its two cuts, which is the potential's less what the bare slabs gain in DFT.", "check_against_measurements": {"summary": "The works were compared with published values for 30 pairs. The 6 pairs of solid elements, whose values rest on estimated surface energies, were 0.27 J/m² off (root mean square), but the 24 of a metal on a carbide, nitride or boride, mostly measured as liquid drops and then raised by 28% (the median by which the solid metals' calculated surface energies exceed their liquids' measured surface tensions), were 1.3 J/m² too high on average, and their differences hardly beat predicting none (1.15 against 1.26 J/m²). The work functions of 41 faces, nearly all of elements, were 0.31 eV off, and 0.11 eV too low on average. Works between other compounds, and the distance, are unchecked. About a fifth of the library was added after this comparison: most of its magnets, ordered alloys and semimetals, every crystal of over 24 atoms, and those with Pr, Nd or a noble gas.", "properties": {"work of separation": {"bar": "missed, with an error in a change of 1.18 J/m², against a bar of 0.45 and 1.44 for predicting no change", "least_change_taken_as_resolved": "1.45 J/m²"}, "contact potential": {"bar": "missed, with an error in a change of 0.41 eV, against a bar of 0.30 and 0.82 for predicting no change", "least_change_taken_as_resolved": "0.45 eV"}}}, "warnings": ["Nothing tests how far the two crystals would react in time, or whether this interface could be grown. Other faces, endings or oxygen contents can give very different values."], "caution": "Some of these results are doubtful; see the notes after them.", "substrate": {"formula": "NiSb", "space_group": "P6_3/mmc", "lattice_lengths_A": [3.915, 3.915, 5.102], "face": "(10-10)", "cells_in_the_ending": 1, "outer_planes_before_relaxing": "Sb, Ni₂ at 1.1 Å, Sb at 2.3 Å", "on_the_relaxed_bare_face": "each element's outermost atom lies at a depth of 0.0 Å for Sb and 1.2 Å for Ni", "bare_work_function_eV": 4.74}, "film": {"formula": "PdSb2", "space_group": "Pa-3", "lattice_lengths_A": [6.495, 6.495, 6.495], "face": "(110)", "cells_in_the_ending": 1, "outer_planes_before_relaxing": "Sb₂, Pd₂Sb₂ at 1.2 Å, Sb₂ at 2.3 Å", "on_the_relaxed_bare_face": "each element's outermost atom lies at a depth of 0.0 Å for Sb and 1.3 Å for Pd", "note": "The lattice lengths are the unstrained crystal's, and the bare levels the strained film's.", "bare_work_function_eV": 4.73}, "fit": "1 cell of PdSb₂(110) on 3 of NiSb(10-10), with [001] along [1-21-3], in 59.9 Å² and 84 atoms; the film is strained by +4.4% and −3.8% in the plane and +0.1% along its normal", "values": {"work_of_separation_J_per_m2": 1.46, "shortest_distance_across_A": 2.5, "contact_potential_eV": -0.01}, "standard_errors": {}, "definitions": {"work_of_separation_J_per_m2": "The energy to part the interface into two relaxed slabs, with the film still strained.", "shortest_distance_across_A": "The shortest distance between an atom of the substrate and one of the film.", "contact_potential_eV": "The film's work function less the substrate's, on the bare faces that join."}, "search": ["the learned potential PET-MAD, with D3's dispersion, relaxed 30 placings of 3 pairs of endings, and has a work of separation of 1.58 J/m² for this one", "NiSb ends, before relaxing and in one cell of its face, in Sb, Ni₂ at 1.1 Å, Sb at 2.3 Å", "PdSb₂ ends, before relaxing and in one cell of its face, in Sb₂, Pd₂Sb₂ at 1.2 Å, Sb₂ at 2.3 Å"], "other_endings": ["in the same DFT with PdSb₂ ending in Sb, Pd₂Sb₂ at 1.2 Å, Sb₂ at 2.3 Å (the cut goes through a plane of Sb₂, and leaves it partly filled, with Sb), which ranks 0.30 J/m² behind: contact potential −0.15 eV and work of separation 1.36 J/m², with a bare work function of 4.60 eV for PdSb₂ and Sb–Ni nearest across (its joined cell's furthest atom, of Sb, moved 0.89 Å)", "in the same DFT with PdSb₂ ending in Pd₂Sb₂, Sb₂ at 1.1 Å, Pd₂Sb₂ at 2.3 Å, which ranks 0.45 J/m² behind: contact potential −0.30 eV and work of separation 1.01 J/m², with a bare work function of 4.44 eV for PdSb₂ and Pd–Sb nearest across (its joined cell's furthest atom, of Sb, moved 0.92 Å; less sure, for a rearranged bare slab)"], "bonding": "shortest distance across 2.50 Å (Sb–Ni, the film's atom first); contacts within 1.17 times their covalent radii and 0.7 Å of both atoms' shortest: Sb–Ni 6.7 per nm² at 2.50–2.62 Å, Pd–Sb 3.3 per nm² at 2.73–2.78 Å, Sb–Sb 5.0 per nm² at 2.90–3.18 Å", "structure": {"cell_A": [[3.915, 5.102, 0.0], [-7.83, 5.102, 0.0], [0.0, 0.0, 40.32]], "symbols": "Sb Ni Ni Sb Sb Ni Ni Sb Sb Ni Ni Sb Sb Ni Ni Sb Sb Ni Ni Sb Sb Ni Ni Sb Sb Ni Ni Sb Sb Ni Ni Sb Sb Ni Ni Sb Sb Ni Ni Sb Sb Ni Ni Sb Sb Ni Ni Sb Pd Pd Sb Sb Sb Sb Pd Pd Sb Sb Sb Sb Pd Pd Sb Sb Sb Sb Pd Pd Sb Sb Sb Sb Pd Pd Sb Sb Sb Sb Pd Pd Sb Sb Sb Sb", "substrate_atoms": 48, "positions_from_the_learned_potential_A": [[-3.91, 6.38, 7.01], [-1.96, 5.13, 8.17], [-1.96, 7.62, 8.17], [-3.92, 3.83, 9.1], [-1.96, 6.38, 10.37], [-0.0, 5.09, 11.44], [-3.91, 2.56, 11.45], [-1.96, 8.93, 12.57], [-3.91, 6.38, 13.7], [-1.95, 5.11, 14.81], [-1.96, 7.66, 14.82], [-3.91, 3.84, 15.91], [-1.95, 6.39, 17.08], [-3.88, 5.1, 18.18], [-3.94, 7.71, 18.22], [-5.81, 3.8, 19.41], [0.0, 1.27, 7.01], [-5.87, 5.13, 8.17], [-5.87, 7.62, 8.17], [-3.92, 8.93, 9.1], [-5.87, 6.38, 10.37], [-3.92, 5.09, 11.44], [-3.91, 7.66, 11.45], [1.96, 3.83, 12.57], [0.0, 1.28, 13.7], [-5.88, 5.1, 14.81], [-5.85, 7.65, 14.81], [-3.91, 8.94, 15.97], [-5.84, 6.34, 17.07], [-7.78, 5.13, 18.29], [0.03, 2.53, 18.11], [1.91, 3.88, 19.28], [0.0, 6.38, 7.01], [1.96, 5.13, 8.17], [-1.96, 2.52, 8.17], [-0.0, 3.83, 9.1], [1.96, 6.38, 10.37], [-3.92, 10.2, 11.44], [0.0, 2.56, 11.45], [-1.96, 3.83, 12.57], [0.0, 6.38, 13.7], [1.96, 5.1, 14.82], [-1.97, 2.54, 14.81], [-0.0, 3.8, 15.89], [1.93, 6.35, 17.11], [-0.04, 5.06, 18.12], [-0.04, 7.66, 18.11], [-1.98, 3.68, 19.22], [-5.15, 8.16, 31.56], [-2.36, 7.6, 32.0], [-3.58, 9.55, 33.31], [0.36, 2.2, 32.74], [-4.28, 6.23, 33.31], [-3.9, 3.55, 32.33], [-1.72, 2.8, 30.94], [-5.75, 5.31, 31.06], [-1.32, 5.39, 31.01], [1.55, 5.39, 30.96], [0.64, 2.14, 29.79], [-3.23, 8.61, 29.67], [-1.82, 6.54, 28.67], [2.09, 4.05, 28.69], [-3.29, 2.68, 28.69], [-4.29, 5.34, 28.72], [-0.34, 4.6, 27.55], [-0.33, 0.79, 27.47], [-5.75, 5.26, 26.37], [-1.84, 2.71, 26.36], [-5.23, 7.85, 26.36], [-2.36, 7.77, 26.37], [-3.38, 4.6, 25.22], [0.56, 5.93, 25.21], [2.04, 4.01, 24.07], [-1.83, 6.52, 24.1], [-7.17, 5.16, 24.02], [-0.38, 2.73, 24.07], [-4.31, 7.12, 23.13], [-4.2, 3.28, 22.82], [-1.77, 2.73, 21.76], [-5.68, 5.19, 21.76], [-1.32, 5.34, 21.77], [1.58, 5.26, 21.8], [0.27, 1.46, 20.47], [-3.7, 6.45, 20.37]], "relaxed_positions_A": [[-3.91, 6.38, 7.01], [-1.96, 5.13, 8.17], [-1.96, 7.62, 8.17], [-3.92, 3.83, 9.1], [-1.96, 6.38, 10.37], [-0.0, 5.09, 11.44], [-3.91, 2.56, 11.45], [-1.96, 8.93, 12.57], [-3.91, 6.38, 13.7], [-1.95, 5.1, 14.82], [-1.96, 7.66, 14.83], [-3.92, 3.83, 15.94], [-1.96, 6.38, 17.08], [-3.88, 5.08, 18.18], [-3.94, 7.68, 18.21], [-5.82, 3.78, 19.41], [0.0, 1.27, 7.01], [-5.87, 5.13, 8.17], [-5.87, 7.62, 8.17], [-3.92, 8.93, 9.1], [-5.87, 6.38, 10.37], [-3.92, 5.09, 11.44], [-3.91, 7.66, 11.45], [1.96, 3.83, 12.57], [0.0, 1.28, 13.7], [-5.87, 5.1, 14.81], [-5.86, 7.65, 14.8], [-3.91, 8.94, 15.98], [-5.84, 6.33, 17.06], [-7.78, 5.12, 18.28], [0.04, 2.53, 18.12], [1.93, 3.87, 19.27], [0.0, 6.38, 7.01], [1.96, 5.13, 8.17], [-1.96, 2.52, 8.17], [-0.0, 3.83, 9.1], [1.96, 6.38, 10.37], [-3.92, 10.2, 11.44], [0.0, 2.56, 11.45], [-1.96, 3.83, 12.57], [0.0, 6.38, 13.7], [1.96, 5.09, 14.84], [-1.97, 2.54, 14.82], [0.0, 3.81, 15.92], [1.93, 6.34, 17.12], [-0.05, 5.07, 18.14], [-0.04, 7.65, 18.12], [-1.97, 3.69, 19.22], [-5.14, 8.15, 31.58], [-2.35, 7.6, 32.02], [-3.58, 9.55, 33.32], [0.36, 2.19, 32.75], [-4.28, 6.22, 33.32], [-3.9, 3.54, 32.34], [-1.72, 2.79, 30.95], [-5.75, 5.31, 31.07], [-1.32, 5.38, 31.02], [1.55, 5.38, 30.97], [0.64, 2.13, 29.8], [-3.22, 8.6, 29.68], [-1.81, 6.53, 28.68], [2.09, 4.04, 28.7], [-3.29, 2.67, 28.7], [-4.29, 5.33, 28.73], [-0.34, 4.6, 27.56], [-0.33, 0.78, 27.48], [-5.75, 5.25, 26.38], [-1.84, 2.7, 26.38], [-5.23, 7.85, 26.38], [-2.36, 7.77, 26.38], [-3.38, 4.58, 25.24], [0.57, 5.93, 25.23], [2.05, 4.02, 24.09], [-1.84, 6.51, 24.12], [-7.18, 5.19, 24.05], [-0.38, 2.75, 24.08], [-4.28, 7.17, 23.09], [-4.23, 3.26, 22.83], [-1.8, 2.7, 21.76], [-5.7, 5.2, 21.8], [-1.34, 5.33, 21.78], [1.55, 5.22, 21.8], [0.26, 1.44, 20.47], [-3.75, 6.43, 20.37]], "largest_force_eV_per_A": 0.008}, "notes_on_the_results": {"warnings": ["The joined cell has rearranged, moving an atom of Sb in PdSb₂ by 2.1 Å, and another search could end elsewhere."]}, "run_times": ["structure search with the learned potential PET-MAD and D3 (84 atoms): 318 s on 16 vCPUs (AMD EPYC).", "r²SCAN+rVV10 relaxation of a slab in our DFT code, 7 runs (36 to 84 atoms): 20 to 329 s each on 16 vCPUs (AMD EPYC, Intel Xeon).", "r²SCAN+rVV10 single point of a slab in our DFT code, 7 runs (36 to 84 atoms): 37 to 571 s each on 16 vCPUs (AMD EPYC, Intel Xeon)."]}